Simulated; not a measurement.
{"material": "amorphous SiO₂/largely crystalline HfO₂ with an oxide layer of 75% In and 25% Sr", "family": "dipole layers between amorphous silica and largely crystalline hafnia", "design": {"dopant": "In", "codopant": "Sr", "share": 25}, "added_cations_1e14_per_cm2": {"In": 5.44, "Sr": 1.81}, "method": "Learned potentials made this structure. NEP89 quenched the two films, and PET-MAD relaxed them, and then, with every mass set to 25 u, melted the middle of the stack at 5000 K, held it at 3200 K for 4.5 ps, cooled it to 1400 K in 9 ps and then to 100 K, and relaxed it. r²SCAN at 500 eV (PAW, Γ point, dipole correction) then relaxed it for up to 12 steps, towards 0.12 eV/Å. Atoms tagged 0 stayed where the potentials put them, and those tagged 2 moved as one body. The undoped stacks' and crystalline oxides' values were calculated beforehand in the DFT code, with the same PAW files. A threshold shift is the vacuum step of a blank, which is the same stack with a layer of HfO₂, less this stack's.", "check_against_measurements": "This method missed its check: for six elements, differences between mean shifts were 0.32 V off, where 0.25 was allowed and predicting no change gives 0.44. That supports a large change's direction, and not its size. The other quantities are unchecked. No measured shift was compared for In. Measured with Sr alone, in other stacks: the most negative of five caps of unknown dose (Kirsch et al., Applied Physics Letters, 2008), whose shifts were 0.25 to 0.6 V in size (Sivasubramani et al., VLSI Symposium 2007).", "limits": "There is no silicon channel, gate metal or fixed charge, and the layer was put at the interface by hand. The potentials have no explicit long-range electrostatics. PET-MAD's energies favour large dipoles more than r²SCAN's do, so it probably exaggerates differences between layers. The slab's free faces can set its gap. The melt's height is fixed by an assumed volume for each oxide, which the added thickness mostly repeats.", "note": "This is one small glass. Its step scatters from glass to glass by 0.6 to 1.2 V, depending on the layer, so only the mean of many is a prediction. A state's shares are as the DFT code divides it among the atoms, and another division would give other shares.", "zero_of_the_shifts": "The blank only adds HfO₂ to HfO₂, which should shift nothing, yet its vacuum step lies 0.26 ± 0.05 V from that of the stack with no layer, for an unknown cause. So the zero of these shifts is unsure by about that much, and those from the blank were mostly more negative than the measured ones.", "threshold_shift_of_all_cells_V": {"mean": -0.549, "standard_error": 0.076, "cells": 127, "mean_from_the_stack_with_no_layer": -0.278}, "r2SCAN": {"vacuum_step_hafnia_less_silica_eV": -1.282, "slab_gap_eV": 3.295, "highest_filled_state_shares": {"O": 0.95, "Si": 0.0, "Hf": 0.03, "In": 0.02, "Sr": 0.0}, "lowest_empty_state_shares": {"O": 0.54, "Si": 0.05, "Hf": 0.03, "In": 0.37, "Sr": 0.01}, "threshold_shift_V": 0.275, "largest_force_left_eV_per_angstrom": 0.111, "dopants": {"In": {"effective_coordination_number": 4.25, "oxygen_bond_angstrom": 2.096, "share_of_its_oxygens_on_Si": 0.56, "share_of_its_oxygens_on_Hf": 0.48}, "Sr": {"effective_coordination_number": 5.7, "oxygen_bond_angstrom": 2.593, "share_of_its_oxygens_on_Si": 0.62, "share_of_its_oxygens_on_Hf": 0.38}}, "Si_O_Si_bridges": 38, "oxygens_on_one_Si": 20, "O_O_bonds": 0}, "structure_from_the_learned_potentials": {"cell_angstrom": [10.5, 10.5, 29.0], "elements": "O Si O Si O O O O O O Si O Si O O O O Si O Si O O O Si O O Si O O O O Si Si Si O O Si O Si O O O O O O O Si Si Si O Si O Si Si O Si O O O O Si O Si Si O O O O O O Si O O Hf O O Hf Hf Hf Hf O Hf O O Hf O Hf Hf Hf Hf O Hf O O O Hf O O Hf Hf O O O O O O O O O O O Hf Hf O O O O O Hf O Hf Hf O Hf Hf O O O Hf O O O O O O O Hf O O O O O O O In Sr In O In O In O In O O O O O In O Sr O O", "tags": "0111001110100100101001000110011000001110001100011101000001111011111110112112122221121222211112211221122221221212112122212112111222211211111212111111111111111111111", "positions_angstrom": [[3.092, 1.121, 7.58], [0.411, 9.363, 15.42], [5.394, 5.887, 9.647], [8.044, 8.074, 10.593], [2.183, 6.984, 5.789], [3.866, 6.94, 7.83], [8.825, 1.997, 10.547], [9.517, 8.145, 9.87], [1.309, 3.944, 11.505], [9.058, 6.115, 8.498], [1.497, 10.403, 11.376], [5.565, 9.463, 7.422], [1.804, 0.98, 8.546], [0.304, 6.079, 10.55], [3.583, 2.873, 5.766], [0.832, 9.074, 6.428], [3.079, 7.517, 17.096], [8.568, 6.41, 6.988], [1.828, 10.343, 9.736], [7.041, 9.083, 7.984], [3.903, 4.361, 8.063], [4.078, 7.833, 13.834], [1.005, 6.893, 8.101], [4.42, 4.039, 6.549], [9.868, 6.897, 6.098], [3.421, 4.988, 17.747], [3.185, 9.182, 13.647], [9.535, 0.22, 5.42], [8.294, 2.97, 8.049], [6.381, 1.022, 12.441], [7.566, 6.56, 10.949], [8.001, 0.454, 5.952], [0.483, 0.132, 6.154], [3.167, 1.306, 5.975], [6.786, 10.088, 5.214], [8.024, 4.979, 6.365], [1.675, 5.527, 11.192], [0.997, 6.642, 18.756], [6.742, 4.603, 18.979], [7.524, 7.674, 7.23], [7.779, 2.079, 5.774], [0.487, 0.898, 7.601], [7.037, 8.856, 9.57], [8.339, 6.006, 15.188], [7.997, 10.326, 7.481], [5.934, 3.531, 6.756], [3.774, 6.914, 6.185], [7.724, 2.628, 9.548], [5.708, 0.798, 13.972], [10.477, 10.16, 11.77], [7.532, 3.424, 6.697], [5.633, 5.349, 12.266], [3.947, 5.738, 8.936], [5.308, 9.598, 5.825], [4.627, 8.132, 5.474], [0.841, 7.464, 6.577], [4.285, 0.281, 5.408], [6.438, 1.649, 9.443], [7.923, 8.918, 11.972], [1.774, 2.381, 9.399], [2.19, 2.704, 10.928], [4.343, 5.45, 5.721], [10.297, 6.837, 9.244], [6.375, 5.439, 10.849], [7.004, 3.941, 10.43], [10.232, 7.859, 15.492], [2.088, 6.164, 12.576], [2.805, 5.716, 10.049], [1.287, 3.043, 18.639], [1.712, 0.873, 5.343], [9.49, 6.564, 16.18], [4.323, 10.389, 13.908], [3.859, 3.121, 21.779], [6.942, 8.368, 18.115], [0.701, 9.748, 17.004], [9.059, 8.367, 23.734], [8.448, 1.211, 15.836], [10.356, 3.116, 23.362], [2.445, 8.368, 22.261], [5.108, 3.116, 23.363], [6.58, 10.116, 21.971], [6.747, 1.237, 18.578], [8.488, 2.902, 14.794], [9.108, 6.615, 21.776], [9.316, 10.021, 19.679], [9.059, 1.369, 23.733], [10.356, 6.616, 23.361], [10.357, 10.115, 23.362], [7.693, 1.366, 22.258], [1.37, 4.928, 17.957], [7.584, 3.212, 18.901], [3.638, 3.112, 19.466], [6.951, 0.081, 14.732], [9.108, 10.115, 21.776], [3.81, 8.369, 23.737], [4.775, 6.434, 16.796], [1.563, 2.01, 15.78], [3.81, 4.873, 23.738], [2.444, 4.869, 22.262], [1.807, 8.464, 18.273], [6.152, 7.908, 16.369], [1.0, 4.866, 23.784], [3.81, 1.37, 23.736], [9.06, 4.868, 23.734], [1.331, 6.618, 21.973], [6.76, 1.912, 16.761], [9.11, 3.117, 21.775], [6.253, 8.366, 23.782], [10.06, 4.722, 19.219], [6.581, 3.116, 21.973], [5.25, 2.28, 14.489], [5.107, 10.116, 23.363], [1.493, 1.28, 17.62], [7.988, 8.291, 20.008], [6.252, 1.366, 23.784], [0.098, 8.542, 19.682], [1.331, 3.117, 21.974], [1.331, 10.118, 21.974], [7.694, 4.866, 22.258], [8.132, 1.217, 20.119], [2.443, 1.368, 22.262], [9.516, 6.668, 19.626], [7.694, 5.493, 19.95], [7.693, 8.367, 22.258], [4.011, 10.369, 19.722], [2.557, 4.813, 20.148], [5.164, 1.652, 19.702], [3.859, 10.118, 21.778], [5.107, 6.616, 23.362], [6.58, 6.616, 21.971], [3.86, 6.619, 21.778], [5.273, 4.436, 19.678], [5.467, 7.089, 18.684], [1.002, 8.367, 23.786], [5.713, 9.868, 18.728], [2.718, 1.401, 20.195], [9.63, 2.735, 19.28], [2.802, 10.259, 18.166], [2.812, 4.348, 14.626], [1.002, 1.366, 23.786], [3.516, 2.208, 17.616], [6.252, 4.865, 23.784], [3.003, 8.394, 20.003], [0.18, 0.912, 19.382], [3.944, 6.319, 19.744], [0.504, 3.796, 14.301], [3.908, 5.696, 13.471], [8.139, 10.133, 17.919], [8.559, 0.364, 11.713], [6.457, 5.03, 17.413], [5.44, 2.234, 11.088], [9.595, 2.039, 17.374], [7.059, 4.236, 15.514], [0.128, 5.374, 16.381], [1.863, 9.315, 14.644], [1.89, 1.428, 11.873], [2.562, 9.422, 12.143], [8.822, 7.072, 17.651], [3.568, 2.74, 15.605], [3.725, 3.163, 11.12], [6.731, 7.847, 14.046], [5.388, 5.491, 15.08], [9.816, 10.453, 14.943]]}, "structure_after_r2SCAN": {"cell_angstrom": [10.5, 10.5, 29.0], "elements": "O Si O Si O O O O O O Si O Si O O O O Si O Si O O O Si O O Si O O O O Si Si Si O O Si O Si O O O O O O O Si Si Si O Si O Si Si O Si O O O O Si O Si Si O O O O O O Si O O Hf O O Hf Hf Hf Hf O Hf O O Hf O Hf Hf Hf Hf O Hf O O O Hf O O Hf Hf O O O O O O O O O O O Hf Hf O O O O O Hf O Hf Hf O Hf Hf O O O Hf O O O O O O O Hf O O O O O O O In Sr In O In O In O In O O O O O In O Sr O O", "tags": "0111001110100100101001000110011000001110001100011101000001111011111110112112122221121222211112211221122221221212112122212112111222211211111212111111111111111111111", "positions_angstrom": [[3.092, 1.121, 7.58], [0.782, 9.614, 15.138], [5.448, 5.881, 9.558], [8.155, 8.142, 10.533], [2.183, 6.984, 5.789], [3.866, 6.94, 7.83], [8.967, 2.022, 10.477], [9.614, 8.173, 9.796], [1.435, 3.911, 11.485], [9.058, 6.115, 8.498], [1.76, 10.388, 11.326], [5.565, 9.463, 7.422], [1.804, 0.98, 8.546], [0.316, 6.023, 10.53], [3.583, 2.873, 5.766], [0.832, 9.074, 6.428], [3.54, 7.572, 16.952], [8.568, 6.41, 6.988], [1.924, 10.316, 9.678], [7.041, 9.083, 7.984], [3.903, 4.361, 8.063], [4.346, 7.834, 13.706], [1.005, 6.893, 8.101], [4.42, 4.039, 6.549], [9.868, 6.897, 6.098], [4.091, 5.096, 17.42], [3.546, 9.233, 13.484], [9.535, 0.22, 5.42], [8.294, 2.97, 8.049], [6.74, 0.936, 12.259], [7.622, 6.646, 10.915], [8.001, 0.454, 5.952], [0.483, 0.132, 6.154], [3.167, 1.306, 5.975], [6.786, 10.088, 5.214], [8.024, 4.979, 6.365], [1.7, 5.516, 11.184], [1.437, 6.996, 18.362], [7.292, 4.99, 18.659], [7.524, 7.674, 7.23], [7.779, 2.079, 5.774], [0.487, 0.898, 7.601], [7.082, 8.881, 9.565], [8.811, 6.12, 14.867], [7.997, 10.326, 7.481], [5.934, 3.531, 6.756], [3.774, 6.914, 6.185], [7.795, 2.641, 9.561], [6.066, 0.812, 13.773], [10.756, 10.159, 11.79], [7.532, 3.424, 6.697], [5.722, 5.417, 12.15], [3.947, 5.738, 8.936], [5.308, 9.598, 5.825], [4.627, 8.132, 5.474], [0.841, 7.464, 6.577], [4.285, 0.281, 5.408], [6.461, 1.74, 9.511], [8.174, 8.968, 11.909], [1.799, 2.378, 9.395], [2.359, 2.71, 10.873], [4.343, 5.45, 5.721], [10.318, 6.81, 9.23], [6.47, 5.483, 10.739], [7.166, 4.013, 10.43], [10.549, 8.15, 15.099], [2.09, 6.12, 12.593], [2.846, 5.772, 10.078], [1.792, 3.43, 18.07], [1.712, 0.873, 5.343], [9.923, 6.822, 15.818], [4.747, 10.337, 13.741], [4.439, 3.52, 21.34], [7.427, 8.753, 17.637], [1.071, 9.997, 16.725], [9.64, 8.767, 23.294], [8.898, 1.442, 15.508], [10.936, 3.515, 22.922], [3.025, 8.768, 21.822], [5.688, 3.516, 22.924], [7.16, 10.516, 21.532], [7.262, 1.658, 18.171], [8.924, 3.061, 14.356], [9.689, 7.015, 21.337], [9.84, 10.396, 19.218], [9.639, 1.769, 23.294], [10.936, 7.015, 22.922], [10.938, 10.515, 22.923], [8.273, 1.766, 21.819], [2.001, 5.332, 17.525], [8.112, 3.595, 18.557], [4.244, 3.528, 19.04], [7.302, 0.321, 14.674], [9.688, 10.515, 21.337], [4.39, 8.769, 23.298], [5.329, 6.631, 16.456], [2.085, 2.096, 15.407], [4.39, 5.272, 23.298], [3.024, 5.269, 21.823], [2.285, 8.78, 17.963], [6.64, 8.118, 15.927], [1.58, 5.266, 23.345], [4.39, 1.769, 23.297], [9.64, 5.268, 23.295], [1.911, 7.018, 21.534], [7.174, 2.449, 16.367], [9.69, 3.516, 21.336], [6.833, 8.765, 23.342], [10.628, 5.086, 18.83], [7.162, 3.515, 21.534], [5.462, 2.338, 13.933], [5.688, 10.515, 22.924], [2.063, 1.561, 17.286], [8.505, 8.711, 19.53], [6.832, 1.766, 23.345], [0.637, 8.922, 19.348], [1.911, 3.516, 21.535], [1.911, 10.518, 21.534], [8.274, 5.266, 21.819], [8.663, 1.566, 19.684], [3.023, 1.767, 21.823], [10.037, 7.026, 19.214], [8.27, 5.865, 19.597], [8.273, 8.766, 21.819], [4.541, 10.779, 19.269], [3.082, 5.216, 19.699], [5.732, 2.04, 19.347], [4.439, 10.517, 21.339], [5.687, 7.015, 22.923], [7.16, 7.016, 21.532], [4.44, 7.019, 21.338], [5.845, 4.852, 19.38], [6.039, 7.468, 18.306], [1.582, 8.766, 23.346], [6.221, 10.282, 18.244], [3.238, 1.793, 19.716], [10.173, 3.138, 18.838], [3.34, 10.506, 17.708], [3.107, 4.645, 14.74], [1.582, 1.765, 23.346], [4.101, 2.404, 17.292], [6.832, 5.265, 23.344], [3.532, 8.8, 19.628], [0.707, 1.296, 18.944], [4.467, 6.745, 19.317], [0.82, 3.969, 14.137], [4.047, 5.793, 13.336], [8.627, 10.562, 17.424], [8.863, 0.414, 11.704], [7.015, 5.41, 17.106], [5.604, 2.34, 11.253], [9.984, 2.435, 16.958], [7.564, 4.369, 15.308], [0.62, 5.719, 16.046], [2.267, 9.478, 14.476], [2.213, 1.4, 11.806], [2.9, 9.41, 11.986], [9.273, 7.395, 17.261], [4.047, 2.945, 15.31], [3.872, 3.254, 11.005], [7.062, 7.571, 13.626], [5.83, 5.553, 14.818], [10.253, 10.739, 14.601]]}, "run_times": ["melt and quench of 2 cells with the learned potential PET-MAD, 64 runs (163 atoms): 2,027 to 4,912 s each on 4 vCPUs (AMD EPYC, Intel Xeon).", "r²SCAN relaxation, 127 runs (163 atoms): 136 to 1,043 s each on 16 vCPUs (AMD EPYC, Intel Xeon).", "HSE06 single point, 4 runs (163 atoms): 420 to 833 s each on 16 vCPUs (AMD EPYC, Intel Xeon)."]}